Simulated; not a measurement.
{"property": "XPS core-level shifts at a defect", "host": "fluorite CaF₂", "formula": "CaF2", "space_group": "Fm-3m", "defect": "an interstitial H next to an interstitial H", "symbol": "H_i–H_i(0)", "charge": 0, "series": ["Core-level shifts of the host's atoms around an interstitial guest next to an interstitial H in fluorite CaF₂"], "method": "Every value is calculated by DFT, and not measured, in the plane-wave PAW program VASP 6.6.1. The cell has 120 sites, on a lattice from r²SCAN in our DFT code, with one mean-value k-point, a cutoff of 410 eV and the PAW files Ca_sv, F and H. The start is the lowest state of this charge in an earlier search of many sites, shapes and spins, in r²SCAN and HSE06. Its relaxation is in the meta-GGA r²SCAN, as a closed shell. That state's bonds, charges and core levels are used to choose at most three atoms, within 5.5 Å of the defect. On that structure, r²SCAN, the screened hybrid HSE06 and the GGA PBEsol give each one's binding energy as the difference of two total energies (ΔSCF), without and with a whole core hole. Its electron leaves the cell, the valence electrons relax, and the atoms and the other core electrons are held. The hole has no spin, and there is no spin–orbit coupling. Such an energy holds a constant of the PAW file, so only its shift is given, from a reference in the same supercell. Our own code aligns each cell with the perfect one by its far atoms' core levels, and takes out the potential of a charged defect's images, as Kumagai and Oba's point charges (Phys. Rev. B 89, 195205) in the crystal's calculated static permittivity. Bader charges are from critic2, with the smooth valence density summed in the whole density's basins, so they can differ from all-electron ones. The warm-ups start from neutral atoms' density, which in a charged cell draws a harmless warning from VASP's mixer (BRMIX).", "definitions": "A positive shift is to a higher binding energy. It's that between two peaks of one sample, with one Fermi level, in the limit of few defects. A defect that moves the Fermi level also moves all the peaks together, which isn't counted. A charged defect's own potential is counted, with no screening by free carriers or by a nearby defect of the other sign. The initial-state part is from the Kohn–Sham core level in the ground state, and the screening part is the rest, which is negative where the electrons screen the hole better than at the reference. The final state is the one that an SCF with a closed shell reached, and there are no satellites, widths or intensities. Few atoms lie beside a dilute defect, so a shift doesn't show that its peak could be seen. A small v is a vacancy.", "lab_check": "This method missed its lab check, whose mark was a mean miss of 25%. On 36 shifts of a host's atom with one or two known bonds changed, r²SCAN's mean miss was 0.63 eV, or 56% of the measured shifts' mean size (59% in HSE06 and 52% in PBEsol). Of the 34 that were measured at 0.3 eV or more, it gave 33 the right sign and 1 almost no shift, but it gave the smaller shift of Si–H in silicon the wrong sign. All are lines of O, C, Si, Ge or As, so no metal's line was checked, and none was measured at a lone defect in a bulk crystal. They are of the same bond at a surface, at an interface or in a film, where its strain, screening and charge differ. Our shift was too large in 13 of the 14 where our defect was charged (mostly O–H), and too small in 15 of the 22 where it was neutral. On 6 shifts between two forms of a guest, mostly in heavily doped or implanted samples, r²SCAN's mean miss was 2.55 eV (89%), with every sign right. Most of that miss is from two shifts in SiO₂ between forms of opposite charge, which it made about 2.5 times too large.", "known_error": "In our tests in r²SCAN, a cell about twice as large moved 35 shifts at 16 charged defects by a mean 0.02 eV (1.5% of their mean size) and at most 0.08, and 12 shifts at 6 neutral ones by a mean 0.04 eV (6%) and at most 0.15, at a deep defect in silicon. A cutoff of 600 eV with harder PAW files for the light elements moved 20 shifts by a mean 0.01 eV (0.7%). Like atoms' core levels in the perfect cells differ by up to 0.04 eV, and mostly by under 0.01, so a shift of under 0.1 eV means little. Searching 61 defects again, with three times the random moves, found a lower state at 7 of their 183 stable charges (4%).", "notes": ["H has no core level."], "lines": [{"line": "F 1s", "atom": "F3", "which": "of the F at and around the defect, the one with the largest initial-state shift, which is on or near a site of its own, 2.0 Å from the nearest part of the defect", "neighbours_in_r²SCAN": "4 Ca at 2.33 to 2.39 Å", "Bader_charge_in_r²SCAN_e": -0.84, "against": "the line of F in the perfect crystal", "shift_eV": {"r²SCAN": -0.02, "HSE06": -0.02, "PBEsol": -0.02}, "agreement_between_methods": "The three methods agree that it's within 0.1 eV of zero. They span 0.00 eV.", "parts_in_r²SCAN_eV": {"initial_state": 0.07, "screening": -0.09}, "alignment_and_images_included_in_r²SCAN_eV": 0.03, "reference_sites_in_r²SCAN": [{"neighbours": "4 Ca at 2.35 Å", "Bader_charge_e": -0.85}]}, {"line": "Ca 2p", "atom": "Ca15", "which": "of the Ca at and around the defect, the one with the largest initial-state shift, which is on or near a site of its own, 2.5 Å from the nearest part of the defect", "neighbours_in_r²SCAN": "8 F at 2.34 to 2.38 Å and 1 H at 2.55 Å", "Bader_charge_in_r²SCAN_e": 1.69, "against": "the line of Ca in the perfect crystal", "shift_eV": {"r²SCAN": 0.11, "HSE06": 0.11, "PBEsol": 0.09}, "agreement_between_methods": "The three methods don't settle the sign, as at least one is within 0.1 eV of zero. They span 0.02 eV, or 19% of their mean size.", "parts_in_r²SCAN_eV": {"initial_state": 0.13, "screening": -0.02}, "alignment_and_images_included_in_r²SCAN_eV": 0.03, "reference_sites_in_r²SCAN": [{"neighbours": "8 F at 2.35 Å", "Bader_charge_e": 1.69}]}], "structure_in_r²SCAN": {"shape": "One H lies between the sites, with 1 H at 0.73 Å and 4 F at 2.02 to 2.32 Å. One H lies between the sites, with 1 H at 0.73 Å and 4 F at 2.02 to 2.32 Å. Those two atoms are 0.73 Å apart.", "largest_force_eV_per_Å": 0.01, "triplet_above_the_closed_shell_at_this_structure_and_k_point_eV": 8.38, "nearest_and_most_shifted_atoms": {"columns": "atom, x, y and z (Å from the defect's middle), Bader charge (e), and initial-state shift (eV; Ca 2p and F 1s) from its own site in the perfect crystal, or for one of the defect's own atoms from its reference", "rows": ["H1 -0.208 -0.210 -0.213 +0.00 –", "H2 0.208 0.210 0.213 +0.00 –", "F3 1.374 1.375 1.375 -0.84 +0.07", "F4 -1.376 -1.373 -1.374 -0.84 +0.07", "F5 1.389 -1.391 -1.390 -0.85 -0.02", "F6 -1.390 1.391 1.391 -0.85 -0.02", "F7 1.390 -1.388 1.392 -0.85 -0.02", "F8 -1.391 1.389 -1.391 -0.85 -0.02", "F9 1.389 1.392 -1.389 -0.85 -0.02", "F10 -1.390 -1.391 1.389 -0.85 -0.02", "Ca11 0.009 0.010 -2.738 +1.69 +0.13", "Ca12 -0.010 -0.009 2.739 +1.69 +0.13", "Ca13 0.009 -2.737 0.010 +1.69 +0.13", "Ca14 -0.010 2.738 -0.009 +1.69 +0.13", "Ca15 2.737 -0.009 -0.009 +1.69 +0.13", "Ca16 -2.738 0.010 0.010 +1.69 +0.13"]}, "primitive_cell_Å": ["2.7193 -2.7193 0.0000", "-2.7193 0.0000 -2.7193", "2.7193 2.7193 0.0000"], "supercell_matrix": [[-4, -3, -1], [-2, 2, 1], [-2, -3, -4]], "nearest_image_Å": 12.8}, "run_times": ["r²SCAN relaxation in VASP, with core levels and a triplet's single point (122 atoms): 277 s on 16 vCPUs (Intel Xeon).", "r²SCAN relaxation of the perfect cell in VASP, with core levels (120 atoms): 213 s on 16 vCPUs (AMD EPYC).", "r²SCAN single points without a core hole and with each, in VASP, from a semilocal warm-up, 3 runs (120 to 122 atoms): 444 to 632 s each on 16 vCPUs (AMD EPYC, Intel Xeon).", "HSE06 single point without a core hole, in VASP, from a semilocal warm-up, 2 runs (120 to 122 atoms): 857 to 981 s each on 16 vCPUs (AMD EPYC).", "HSE06 single point with a core hole, in VASP, from a semilocal warm-up, 4 runs (120 to 122 atoms): 547 to 1,194 s each on 16 vCPUs (AMD EPYC, Intel Xeon).", "PBEsol single points without a core hole and with each, in VASP, from a semilocal warm-up, 3 runs (120 to 122 atoms): 162 to 377 s each on 16 vCPUs (AMD EPYC, Intel Xeon).", "PBEsol single point without a core hole, in VASP, from a semilocal warm-up (120 atoms): 163 s on 16 vCPUs (AMD EPYC).", "r²SCAN single point in VASP, and its Bader charges in critic2, 2 runs (120 to 122 atoms): 215 to 225 s each on 16 vCPUs (AMD EPYC, Intel Xeon)."]}